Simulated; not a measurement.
{"formula": "CaPo", "space_group": "Fm-3m", "property": "relaxed structure and formation energy", "method": {"name": "r²SCAN+rVV10", "program": "our DFT code", "known_error": "On compounds with a large volume per atom in our tests, it missed measured formation enthalpies by 0.06 eV per atom and volumes by 1.7% on average."}, "notes": ["A learned potential took the relaxation's first steps, and DFT finished it. No distortion of lower symmetry was looked for, except any that an order of spins or orbitals brings, so the crystal may be unstable against one.", "The values with spin–orbit coupling rest on a further run, with no atom moved. All the others leave it out. In our tests on six compounds, our DFT code and VASP differed by 0.01 eV per atom on average in the coupling's effect on the formation energy.", "The hull is built from a list of measured and predicted phases of these elements, in the same method. Most of those were relaxed by a learned potential and then loosely by DFT, which in a few left the potential's cell as it was.", "Without spin–orbit coupling, which lowers free atoms of Tl, Pb, Bi and Po, the cohesive energy is too high.", "The density takes Po's mass number as 209.", "Nearly all the compounds of Po from which the hull is built are copies of like elements' compounds, so a missing competing phase is likelier than usual.", "Polonium has no stable isotope, so this crystal is radioactive.", "Without spin–orbit coupling, the gap in r²SCAN+rVV10 of a compound of Pb, Bi or Po can be far wider than the real one, as it is in PbTe and Bi₂Te₃.", "With spin–orbit coupling a gap in r²SCAN+rVV10 is usually too narrow, so it needn't be nearer the real one than the gap without."], "values": {"formation_energy_eV_per_atom": -1.632, "energy_above_hull_meV_per_atom": 0, "cohesive_energy_eV_per_atom": 3.96, "band_gap_eV": 1.72, "gap_is_direct": false, "least_direct_gap_eV": 2.49, "density_g_per_cm3": 6.02, "volume_Å3_per_atom": 34.36, "magnetic_order": "none", "formation_energy_with_spin_orbit_eV_per_atom": -1.519, "band_gap_with_spin_orbit_eV": 0.94, "least_direct_gap_with_spin_orbit_eV": 1.73, "dimensions_of_bonding": 3, "is_polar": false, "nearest_neighbours_Å": {"Ca–Po": 3.25}, "neighbours": {"Ca": "6 Po at 3.25 Å [octahedron]", "Po": "6 Ca at 3.25 Å [octahedron]"}, "lowest_mixture_of_other_formulas": [{"formula": "Ca11Po10", "space_group": "I4/mmm", "share_of_atoms": 0.808, "formation_energy_eV_per_atom": -1.213, "structure_is_by_analogy": true}, {"formula": "Ca2Po3", "space_group": "Pnna", "share_of_atoms": 0.192, "formation_energy_eV_per_atom": -1.16, "structure_is_by_analogy": true}], "energy_above_that_mixture_meV_per_atom": -429}, "measured": ["Measured: density 6.04 g/cm³ (halite type)."], "structure": {"cell": {"a": 6.502}, "sites": [["Ca", "4a", 0, 0, 0], ["Po", "4b", 0.5, 0.5, 0.5]], "relaxed_in": "r²SCAN+rVV10", "before_relaxation": {"source": "a calculated one from the Materials Cloud three-dimensional crystals database, as copied in the data set Massive Atomic Diversity", "space_group": "Fm-3m", "cell": {"a": 6.45}, "sites": [["Ca", "4a", 0, 0, 0], ["Po", "4b", 0.5, 0.5, 0.5]]}}, "notes_on_the_results": {"notes": ["The formation energy is relative to fcc Ca and simple cubic Po.", "Another structure of this formula, one built by analogy with a form of CaTe, in space group P6_3/mmc, lies 33 meV per atom above the crystal.", "The relaxed crystal is itself among the listed phases, one built by analogy with a form of CaTe.", "No moments survive from a start with parallel spins.", "The band gap is indirect, from Γ to X. The least direct gap lies at Γ."]}, "run_times": {"relaxation_and_ground_state": ["Our DFT code, r²SCAN+rVV10 single point, 3 runs (2 atoms): from 2 s (8×8×8 k-mesh) to 13 s (5×5×5 k-mesh, spin-polarised) on 4 vCPUs, summing to 18 s.", "Our DFT code, r²SCAN+rVV10 relaxation (2 atoms, 5×5×5 k-mesh, 6 steps): 7 s on 4 vCPUs (Intel Xeon 6975P-C).", "Our DFT code, r²SCAN+rVV10 single point with band energies, 3 runs (2 atoms, 5×5×5 k-mesh): from 2 s (bands at 13 k-points) to 3 s (bands at 47 k-points) on 4 vCPUs (Intel Xeon), summing to 7 s.", "Our DFT code, r²SCAN+rVV10+SOC single point with band energies, 2 runs (2 atoms, 5×5×5 k-mesh): 10 s (bands at 9 k-points) and 13 s (with a search for the band edges over many further k-points) on 4 vCPUs (Intel Xeon).", "Together these used 3.7 vCPU-minutes."]}}